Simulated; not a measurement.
{"formula": "Sc6RhAs2", "space_group": "P-62m", "property": "relaxed structure and formation energy", "method": {"name": "r²SCAN", "program": "dft", "known_error": "On compounds other than oxides and halides in our tests, it missed measured formation enthalpies by 0.06 eV per atom and volumes by 1.6% on average. Its competing phases and elements may have used any of our builds. Put on one zero, their energies agreed within 0.13 meV per atom in nine of ten, but about one magnetic run in fifty ended in another state."}, "notes": ["A learned potential took the relaxation's first steps, and DFT finished it. No distortion of lower symmetry was looked for, except any that an order of spins or orbitals brings, so the crystal may be unstable against one.", "The hull is built from a list of measured and predicted phases of these elements, in the same method. Most of those were relaxed by a learned potential and then loosely by DFT, which in a few left the potential's cell as it was.", "In our tests the cohesive energies of 22 transition metals missed by 0.4 eV per atom on average, and a compound carries its elements' errors in proportion.", "The states at the Fermi level are averaged over about 0.1 eV.", "A label such as Sc1 counts that element's sites, in the structure's order.", "The formation energy is relative to hcp Sc (ferromagnetic in r²SCAN, unlike the real metal; the moments lower that metal by about 40 meV per Sc atom), fcc Rh and black As (not its usual form).", "Our list of phases has no other structure of this formula, so none was compared.", "r²SCAN can give a metal moments that are too large, or that the real one lacks, and can choose the wrong order."], "structure": {"cell": {"a": 7.389, "c": 3.842}, "sites": [["Sc", "3f", 0.4084, 0, 0], ["Sc", "3g", 0.7504, 0, 0.5], ["Rh", "1a", 0, 0, 0], ["As", "2d", "1/3", "2/3", 0.5]], "relaxed_in": "r²SCAN", "before_relaxation": {"source": "a calculated one from the Alexandria database", "space_group": "P-62m", "cell": {"a": 7.409, "c": 3.835}, "sites": [["Sc", "3f", 0.4039, 0, 0], ["Sc", "3g", 0.7485, 0, 0.5], ["Rh", "1a", 0, 0, 0], ["As", "2d", "1/3", "2/3", 0.5]]}}, "values": {"formation_energy_eV_per_atom": -0.967, "energy_above_hull_meV_per_atom": 21, "cohesive_energy_eV_per_atom": 4.89, "band_gap_eV": 0.0, "states_at_fermi_level_per_eV_per_atom": 0.5, "unenhanced_sommerfeld_coefficient_mJ_per_K2_per_mol_of_atoms": 1.17, "density_g_per_cm3": 4.78, "volume_Å3_per_atom": 20.19, "magnetic_order": "ferromagnetic", "kind_of_order_is_decided_in_this_method": true, "net_moment_μB_per_formula_unit": 3.79, "dimensions_of_bonding": 3, "is_polar": false, "nearest_neighbours_Å": {"Sc–Rh": 2.66, "Sc–As": 2.82}, "neighbours": {"Sc1": "4 As at 2.95 Å, 1 Rh at 3.02 Å and 6 Sc (2 at 3.17 and 4 at 3.26 Å)", "Sc2": "2 Rh at 2.66 Å, 2 As at 2.82 Å and 8 Sc (2 at 3.17, 2 at 3.19 and 4 at 3.26 Å)", "Rh": "9 Sc (6 at 2.66 and 3 at 3.02 Å) [tricapped trigonal prism]", "As": "9 Sc (3 at 2.82 and 6 at 2.95 Å)"}, "shortest_distances_of_other_pairs_Å": {"Rh–Rh": 3.84}, "lowest_mixture_of_other_formulas": [{"formula": "Sc5As3", "space_group": "Pnma", "share_of_atoms": 0.444, "formation_energy_eV_per_atom": -1.244, "structure_is_from": "the Materials Project"}, {"formula": "Sc11Rh4", "space_group": "Fm-3m", "share_of_atoms": 0.417, "formation_energy_eV_per_atom": -0.601, "structure_is_by_analogy": true}, {"formula": "Sc3As2", "space_group": "Pnma", "share_of_atoms": 0.139, "formation_energy_eV_per_atom": -1.324, "structure_is_from": "the Materials Project"}], "energy_above_that_mixture_meV_per_atom": 21}, "notes_on_the_results": {"notes": ["Through its 4 As, Sc1 shares edges with 8 Sc, and corners with 16 Sc (Sc–As–Sc 69 to 139°). Through its 2 As, Sc2 shares edges with 2 Sc, and corners with 12 Sc (Sc–As–Sc 69 to 139°). That count leaves out Rh."]}, "run_times": {"relaxation_and_ground_state": ["The learned potential PET-MAD, first guess at the structure, which DFT may not use (9 atoms): 14 s on 4 vCPUs (AMD EPYC).", "r²SCAN single point, 11 runs (9 atoms): from 11 s (270 k-points, light settings) to 56 s (624 k-points, spin-polarised) on 4 vCPUs (AMD EPYC), summing to 6.0 min.", "r²SCAN single point, 6 runs (18 atoms, spin-polarised): from 19 s (135 k-points, light settings) to 76 s (312 k-points) on 16 vCPUs (AMD EPYC), summing to 4.1 min.", "r²SCAN relaxation, 3 runs (spin-polarised): from 19 s (9 atoms, 250 k-points, 6 steps) to 62 s (18 atoms, 112 k-points, 5 steps) on 16 vCPUs (AMD EPYC), summing to 2.1 min.", "r²SCAN single point with band energies (9 atoms, 624 k-points, bands at 128 k-points, spin-polarised): 25 s on 16 vCPUs (AMD EPYC).", "Together these used 2.2 vCPU-hours."]}}